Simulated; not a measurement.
{"fragment": "Zr(N(CH3)2)4", "formula": "ZrC8H24N4", "face": "ZrSi₂(021)", "about": "Part of a network of reactions for the thermal atomic layer deposition of ZrSi2 on itself. The slab was cut from the crystal at rev-vdW-DF2's lattice (a = 3.698, b = 14.789, c = 3.674 Å), and is 8.9 Å thick, with its lowest 56% of atoms held and Si outermost. In rev-vdW-DF2 it had the lowest surface energy, by only 2.8%, of 36 endings of 9 low-index faces that aren't polar, each in its smallest cell, at chemical potentials midway between those of the film's equilibria with its two neighbouring solids. In rev-vdW-DF2's tests of this slab with Cl, CO and an adatom, a finer k-mesh than the energies' moved an energy of adsorption by up to 0.02 eV (1.3%), a wider cell (where the site was the same) by 0.03 eV (2.3%), and more held layers by 0.10 eV (7.1%), where the percentages are of those energies' mean size. By rev-vdW-DF2's static energies this ending would take up more Si even at the film's Si-poor limit, so a lone fragment here binds to a face that would probably be partly covered.", "method": "Plane-wave PAW DFT. rev-vdW-DF2 made the structures and vibrations, from starts that learned potentials proposed, and r²SCAN+rVV10, optB88-vdW and RPBE are single points on those structures. optB88-vdW is close kin to rev-vdW-DF2, so their agreement shows little, and RPBE has no dispersion, so it binds large fragments too weakly. A star marks what is adsorbed. Each fragment is alone in its cell on a clean face, where a film that grows is crowded and rough. Energies are electronic, with no zero-point energy unless they say so. The slab is Zr30Si60, with its lowest 50 atoms held, in a cell of 1.53 nm² by 27.5 Å, with a dipole correction. Its k-mesh is 2×2 shifted for structures and 2×2 shifted for energies, which are extrapolated from a Gaussian smearing of 0.2 eV. Each energy had a search for lower electronic states. rev-vdW-DF2's also tested for a magnet, and the other methods have spin only where it found one. Free molecules and solids were relaxed in rev-vdW-DF2 too, in cells and meshes of their own, and each method has one cutoff for them and the slab. Atoms count as bonded within 1.22 times the sum of their covalent radii plus 0.1 Å, and hollows of different stacking aren't told apart. Wavenumbers are with the slab held still, so by the reduced mass the stretch of a bond to one of its atoms is too low, by up to about half where that atom is much the lighter.", "search": "The learned potential PET-MAD relaxed 112 starts, which were made by bringing the free molecule down onto the face, and as that could put its centre on the slab, 72 more that were docked. It then tried 96 changes to the lowest. Another learned potential relaxed 144 more starts. DFT relaxed 4 of the proposed structures.", "known_errors": ["Against 9 binding energies of H, O and small molecules on Ru, Rh and Ir, derived from measurements, the mean absolute error was 0.33 eV (29% of the mean size) in rev-vdW-DF2, 0.49 (43%) in r²SCAN+rVV10, 0.33 (29%) in optB88-vdW and 0.29 (25%) in RPBE. In rev-vdW-DF2, all of them were too strong. RPBE's error is mostly that of NH₃ and two alkanes, which it binds too weakly or not at all. In rev-vdW-DF2, 7 differences between them of over 0.2 eV (0.61 on average) were 25% off, and 100% had the right sign. So rev-vdW-DF2 missed our pass mark (0.2 eV and 25%, with differences under 50% off and 85% right in sign). Trends between faces are barely tested. No measured case had a halogen, a precursor or a large ligand, or was on Mo or a compound.", "In all 26 whole reactions that were checked against tabulated enthalpies (of metal halides, carbonyls and RuO₄), all four methods put the way from the gaseous precursor to the film too far uphill, by a mean 1.6 to 1.9 eV a molecule (47% to 57% of the mean size). Their spread doesn't show this error, and how it's shared among the steps is unknown.", "A random 75 early fragments were searched again, about three times as hard and from another seed. In rev-vdW-DF2 that found a state over 0.1 eV lower (3% of a mean formation energy) in 6 of them, by at most 0.8 eV. The larger ones among them had had about 50 to 65 starts on PET-MAD, where later ones have 112."], "adsorption_energy_eV": {"reaction": "Zr(N(CH3)2)4(g) → Zr(N(CH3)2)4*", "rev-vdW-DF2": -2.28, "r²SCAN+rVV10": -2.57, "optB88-vdW": -2.35, "RPBE": 0.3, "range": "2.87 eV, 153% of their mean size (0.29 eV without RPBE)", "signs": "differ, but only by RPBE's"}, "formation_energy_eV": {"reaction": "Zr(solid) + 8 CH4(g) + 4 NH3(g) → Zr(N(CH3)2)4* + 10 H2(g)", "rev-vdW-DF2": 3.59, "r²SCAN+rVV10": 4.18, "optB88-vdW": 3.16, "RPBE": 7.92, "range": "4.76 eV, 101% of their mean size (1.02 eV without RPBE)", "signs": "agree"}, "desorption": {"about": "Whole, by detailed balance with an ideal gas, assuming that every collision sticks with no barrier, on 15 sites a nm². It may react sooner. The adsorbate's atoms vibrate harmonically on a rigid slab, with imaginary modes and those under 50 cm⁻¹ raised to that, which understates the entropy of what is loosely bound.", "°C": [200, 300, 400], "rev-vdW-DF2_zero_point_change_on_adsorbing_eV": 0.16, "free_energy_of_adsorption_at_10_Pa_eV": {"rev-vdW-DF2": [-0.3, 0.09, 0.48], "r²SCAN+rVV10": [-0.59, -0.2, 0.19], "optB88-vdW": [-0.37, 0.02, 0.41]}, "log10_rate_constant_per_s": {"rev-vdW-DF2": [0.5, 4.4, 7.2], "r²SCAN+rVV10": [-2.6, 1.9, 5.0], "optB88-vdW": [-0.3, 3.8, 6.7], "range": [3.1, 2.5, 2.2]}, "unbound_at_this_structure_or_too_weakly_bound_for_a_rate_in": ["RPBE"]}, "in_rev-vdW-DF2": {"bonded": "Zr to 3 Si and 1 Zr; N to 1 Si (×2)", "bonds_to_the_slab_Å": {"Zr1–Si(s)": [3.2, 3.33, 3.38], "Zr1–Zr(s)": [3.37], "N6–Si(s)": [1.88], "N15–Si(s)": [1.92]}, "own_bonds_Å": {"Zr1–N6": 2.48, "C2–N6": 1.48, "N6–C7": 1.48, "Zr1–N15": 2.39, "C11–N15": 1.48, "N15–C16": 1.48, "Zr1–N24": 2.07, "C20–N24": 1.46, "N24–C25": 1.46, "Zr1–N33": 2.06, "C29–N33": 1.46, "N33–C34": 1.46}, "bader_charge_e": -0.52, "bader_charges_e": {"Zr1": 2.06, "C2": 0.29, "N6": -1.38, "C7": 0.26, "C11": 0.3, "N15": -1.36, "C16": 0.29, "C20": 0.33, "N24": -1.14, "C25": 0.32, "C29": 0.33, "N33": -1.15, "C34": 0.33}, "work_function_eV": {"clean": 4.93, "with_it": 3.59}, "d_band_centre_of_the_bonded_atoms_when_clean_eV": 1.28, "largest_move_of_a_slab_atom_Å": 0.24, "wavenumbers_cm-1": "28 44 54 68 74 100 104 113 119 126 154 164 178 193 197 209 215 235 239 248 251 255 260 287 292 304 314 320 322 336 365 378 381 423 442 459 491 521 526 870 885 919 927 1007 1008 1031 1033 1053 1056 1059 1072 1088 1095 1101 1105 1107 1111 1122 1129 1191 1194 1219 1220 1356 1380 1381 1383 1396 1403 1406 1407 1408 1409 1413 1421 1423 1427 1428 1431 1435 1437 1439 1443 1446 1457 1461 1477 2697 2855 2857 2861 2867 2888 2889 2892 2898 2899 2900 2905 2945 2950 2959 2972 2993 2998 3000 3003 3005 3008 3013 3020", "poses_and_their_eV_above_it_on_the_structures_mesh": [["Zr to 3 Si and 1 Zr; N to 1 Si (×2)", 0.0], ["Zr to 1 Si and 1 Zr; N to 1 Si (×2)", 0.06], ["Zr to 2 Si and 1 Zr; N to 1 Zr; N to 1 Si (×2)", 0.09], ["Zr to 3 Si and 2 Zr; N to 1 Si (×3)", 0.32]], "structure_Å": "Zr1 0.00 0.00 1.94; C2 -1.46 3.03 2.05; H3 -2.41 2.55 1.76; H4 -1.33 2.93 3.14; H5 -1.53 4.10 1.78; N6 -0.32 2.39 1.35; C7 0.89 3.18 1.65; H8 1.78 2.71 1.22; H9 1.04 3.30 2.73; H10 0.77 4.24 1.27; C11 1.12 -3.00 2.59; H12 1.06 -4.10 2.55; H13 2.02 -2.71 2.03; H14 1.24 -2.68 3.64; N15 -0.08 -2.38 1.99; C16 -1.27 -2.94 2.68; H17 -2.19 -2.48 2.28; H18 -1.34 -4.03 2.51; H19 -1.21 -2.75 3.76; C20 -2.90 0.41 3.37; H21 -3.24 0.73 2.38; H22 -3.15 1.21 4.10; H23 -3.50 -0.49 3.65; N24 -1.48 0.11 3.39; C25 -1.11 -0.29 4.75; H26 -0.08 -0.66 4.80; H27 -1.21 0.55 5.47; H28 -1.77 -1.10 5.11; C29 1.66 1.17 4.18; H30 2.39 2.00 4.06; H31 1.92 0.65 5.13; H32 0.66 1.61 4.30; N33 1.72 0.26 3.05; C34 3.08 -0.23 2.89; H35 3.18 -0.93 2.06; H36 3.78 0.61 2.69; H37 3.42 -0.74 3.82; Zr(s) -0.47 -0.36 -1.37; Si(s) 2.18 -0.01 -0.40; Si(s) -0.57 2.26 -0.51; Si(s) -0.25 -2.78 0.12"}, "run_times": ["a search for a fragment's poses with the learned potential PET-MAD (127 atoms): 3,107 s on 16 vCPUs (Intel Xeon).", "relaxations with a learned potential, and not DFT (127 atoms): 29 s on one shared H100.", "rev-vdW-DF2 relaxation of a slab, 5 runs (90 to 127 atoms): 52 to 755 s each on 16 vCPUs (AMD EPYC, Intel Xeon).", "rev-vdW-DF2 single point on a slab, with a search for lower electronic states, 4 runs (90 to 127 atoms): 38 to 511 s each on 16 vCPUs (AMD EPYC, Intel Xeon).", "r²SCAN+rVV10 single point on a slab, with a search for lower electronic states, 2 runs (90 to 127 atoms): 129 to 313 s each on 16 vCPUs (AMD EPYC, Intel Xeon).", "optB88-vdW single point on a slab, with a search for lower electronic states, 2 runs (90 to 127 atoms): 42 to 48 s each on 16 vCPUs (AMD EPYC, Intel Xeon).", "RPBE single point on a slab, with a search for lower electronic states, 2 runs (90 to 127 atoms): 39 to 58 s each on 16 vCPUs (AMD EPYC, Intel Xeon).", "rev-vdW-DF2 force constants of an adsorbate by finite differences in the DFT code, 7 runs (127 atoms): 554 to 1,705 s each on 16 vCPUs (AMD EPYC, Intel Xeon)."]}